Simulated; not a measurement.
{"formula": "CaCdSbI", "space_group": "R-3m", "property": "band gap", "method": {"name": "HSE06, without phonons or spin–orbit coupling, but for the values that name the coupling", "program": "dft", "known_error": "In our tests on 150 semiconductors to which it gave 1 to 4 eV, HSE06 missed the measured gap by 0.3 eV on average, and was up to about 1 eV too narrow in ionic ones."}, "notes": ["The change that spin–orbit coupling makes to the gap is from HSE06 made self-consistent with it.", "In our tests on 16 gaps under 4 eV, HSE06 with the coupling was 0.2 eV narrower than measured on average, and it can be 1 eV narrower in an ionic crystal.", "Coordinates of k are in the reciprocal axes of the conventional cell."], "values": {"band_gap_eV": 1.39, "gap_type": "indirect, but nearly direct", "valence_top_at": "Γ", "conduction_bottom_at": "zone-boundary point k = (0, 0, 1.5)", "least_direct_gap_eV": 1.4, "least_direct_gap_at": "zone-boundary point k = (0, 0, 1.5)", "band_gap_with_spin_orbit_eV": 1.16, "least_direct_gap_with_spin_orbit_eV": 1.18}, "structure": {"cell": {"a": 4.613, "c": 43.31}, "sites": [["Ca", "6c", 0, 0, 0.0885], ["Cd", "6c", 0, 0, 0.311], ["Sb", "6c", 0, 0, 0.3796], ["I", "6c", 0, 0, 0.2059]], "relaxed_in": "r²SCAN+rVV10", "starting_structure": "a calculated one from the Alexandria database"}, "ground_state": {"method": "r²SCAN+rVV10", "program": "dft", "energy_above_hull_meV_per_atom": 9, "band_gap_eV": 1.11, "band_gap_with_spin_orbit_eV": 0.91, "magnetic_order": "none"}, "notes_on_the_results": {"notes": ["At their nearest, the two edges' k-points lie 0.22 Å⁻¹ apart."]}, "run_times": {"this_property": ["HSE06 single point with band energies, 2 runs (8 atoms): 10 s (16 k-points, bands at 1 k-point) and 29 s (100 k-points, bands at 2 k-points) on 16 vCPUs (AMD EPYC).", "HSE06+SOC single point with band energies (8 atoms, 16 k-points, bands at 1 k-point): 48 s on 16 vCPUs (AMD EPYC).", "Together these used 23 vCPU-minutes."]}}